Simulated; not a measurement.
{"formula": "Ca3SiO5", "space_group": "R3m", "property": "Pockels effect", "method": {"name": "r²SCAN perturbation theory for χ⁽²⁾, the Raman tensors, the Born charges and the vibrations at Γ, in a clamped cell at 0 K and at low optical frequency", "program": "The DFT code, with our own scripts for combining those by Veithen, Gonze and Ghosez's formula", "known_error": "In our tests on ten bulk crystals with gaps over 1.5 eV in r²SCAN, a main entry was typically 16% from the measured one and 0.6 to 1.3 times it, but three or four times off against films of AlN and GaN, and other entries were rougher."}, "notes": ["r is in Voigt's notation, with x along a and z along c. Symmetry gives the entries that aren't listed, and all change sign in the inverted crystal.", "Each largest value is over all polarisations of the light and directions of the field. The field's sense, which isn't given, is the one that makes r positive, and its parts' signs follow that.", "A field E changes the refractive index n by −n³rE/2.", "The remaining notes are on the crystal's structure and ground state.", "The gap in r²SCAN is typically 20 to 30% too narrow, by our tests."], "structure": {"cell": {"a": 7.119, "c": 25.142}, "sites": [["Ca", "9b", 0.1504, 0.8496, 0], ["Ca", "9b", 0.1663, 0.8337, 0.7769], ["Ca", "9b", 0.1829, 0.8171, 0.5547], ["Si", "3a", 0, 0, 0.2239], ["Si", "3a", 0, 0, 0.4379], ["Si", "3a", 0, 0, 0.6587], ["O", "3a", 0, 0, 0.059], ["O", "3a", 0, 0, 0.1595], ["O", "3a", 0, 0, 0.3721], ["O", "3a", 0, 0, 0.5928], ["O", "3a", 0, 0, 0.8294], ["O", "3a", 0, 0, 0.945], ["O", "9b", 0.1239, 0.8761, 0.6816], ["O", "9b", 0.125, 0.875, 0.4599], ["O", "9b", 0.208, 0.792, 0.9109]], "relaxed_in": "r²SCAN", "starting_structure": "a calculated one from the Materials Project"}, "values": {"largest_r_pm_per_V": 1.86, "largest_n3r_pm_per_V": 9.89, "largest_n3r_over_the_permittivity_along_the_field_pm_per_V": 0.91, "of_the_largest_r": {"light_polarised": "along c", "field": "along c", "electrons_part_pm_per_V": 0.5, "ions_part_pm_per_V": 1.36, "clamped_permittivity_along_the_field": 10.8, "vibrations_that_give_most": [{"frequency_cm-1": 169, "part_pm_per_V": 0.73, "kinetic_energy": "58% on O, 22% on Si and 20% on Ca"}, {"frequency_cm-1": 223, "part_pm_per_V": 0.48, "kinetic_energy": "43% on Ca, 40% on O and 17% on Si"}, {"frequency_cm-1": 354, "part_pm_per_V": 0.26, "kinetic_energy": "51% on Ca and 48% on O"}]}, "r_pm_per_V": {"r33": 1.86, "r13": -1.16, "r51": -0.82, "r22": -0.52}, "electrons_parts_pm_per_V": {"r33": 0.5, "r13": -0.34, "r51": -0.34, "r22": -0.18}, "ions_parts_pm_per_V": {"r33": 1.36, "r13": -0.81, "r51": -0.48, "r22": -0.34}, "refractive_indices_for_light_polarised": {"across c": 1.743, "along c": 1.744}}, "measured": ["Measured: refractive index 1.723 (hatrurite, at 589 nm, in the basal plane).", "Measured: refractive index 1.718 (hatrurite, at 589 nm, along c).", "Measured: refractive index 1.716 (hexagonal, at 589 nm, along c).", "Measured: refractive index 1.722 (hexagonal, at 589 nm, in the basal plane)."], "ground_state": {"method": "r²SCAN", "program": "dft", "energy_above_hull_meV_per_atom": 52, "magnetic_order": "none"}, "notes_on_the_results": {"notes": ["The electrons' response keeps r²SCAN's own gap, which is about 3.8 eV on its k-mesh, though a mesh can miss the band edges. The cell is clamped, as above its acoustic resonances, so the part that a piezoelectric strain adds is left out.", "The product n³r is largest for about the same light and field as r.", "The ratio of n³r to the clamped permittivity along the field is largest for about the same light and field as r.", "The remaining notes are on the crystal's structure and ground state.", "Another structure of this formula, one from the Materials Project in space group P-1, lies 36 meV per atom below the crystal."]}, "run_times": {"this_property": ["r²SCAN DFPT Raman tensors and χ⁽²⁾ with their ground state (27 atoms, 3×3×3 k-mesh, 4×4×4 k-mesh for the field's response in a reduced basis): 20 min on 16 vCPUs (Intel Xeon).", "r²SCAN DFPT Γ-point phonons, permittivity and Born charges with their ground state (27 atoms, 25 k-points, 36-point k-mesh for the field's response in a reduced basis): 21 min on 16 vCPUs (Intel Xeon).", "Together these used 11 vCPU-hours."]}}